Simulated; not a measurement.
{"formula": "Cu2HfTe3", "space_group": "C2/m", "property": "surface energy and band edges", "of": {"face": "(1 0 0)", "termination": "Cu, with Te at 0.64 Å beneath it as cut"}, "method": {"name": "r²SCAN on a slab, with HSE06 for the band edges that are marked so", "program": "dft", "known_error": "In our tests on ten faces, ionisation energies were on average 0.4 eV off in HSE06 and 0.8 in r²SCAN, and up to 1.1 and 1.7 too low (MgO), and seven faces' affinities 0.3 and 0.4 eV off on average, and up to 0.9 and 1.2; the surface energy is untested."}, "notes": ["The cut breaks 6.7 Cu–Te (2.68 Å) bonds per nm², besides 3.4 Cu–Cu (2.72 Å) contacts, for the two new faces together.", "The slab is bare and stoichiometric. A learned potential (PET-OMat) chose its cut and starting positions, from which r²SCAN relaxed it, with its middle held. A reconstruction may have been missed.", "The remaining notes are on the crystal's structure and ground state.", "The ground state's two gaps alone don't show whether spin–orbit coupling has inverted the bands.", "r²SCAN puts Cu's and Ag's filled d levels too high, so such a compound's gap is typically 0.6 to 1.1 eV too narrow, and can close."], "caution": "Some of these results are doubtful; see the notes after them.", "values": {"surface_energy_J_per_m2": 0.24, "ionisation_energy_eV": 4.54, "electron_affinity_eV": 4.33, "ionisation_energy_hse06_eV": 4.79, "electron_affinity_hse06_eV": 4.24, "gap_at_face_eV": 0.21, "tensile_surface_stress_averaged_over_directions_N_per_m": -0.3, "outer_atoms_move_out_from_slab_middle_A": {"Cu": -0.39}}, "structure": {"cell": {"a": 20.421, "b": 4.079, "c": 7.314, "beta": 98.89}, "sites": [["Cu", "4i", 0.0487, 0, 0.1492], ["Cu", "4i", 0.2859, 0, 0.5752], ["Hf", "4i", 0.3535, 0, 0.9469], ["Te", "4i", 0.0807, 0, 0.8226], ["Te", "4i", 0.2496, 0, 0.2176], ["Te", "4i", 0.4152, 0, 0.6389]], "relaxed_in": "r²SCAN", "starting_structure": "a measured one from the Crystallography Open Database", "slab": {"atoms": 36, "thickness_A": 30.3, "surface_cell": {"a": 4.08, "b": 7.31, "gamma": 90.0}}}, "ground_state": {"method": "r²SCAN", "program": "dft", "energy_above_hull_meV_per_atom": 0, "magnetic_order": "none"}, "notes_on_the_results": {"notes": ["The values leave out spin–orbit coupling, which takes the crystal's gap from 0.21 to 0.11 eV, and can move both band edges. If it inverts the bands, the real face may have states that cross the gap."]}, "run_times": {"this_property": ["The learned potential PET-OMat, first guess at the structure, which DFT may not use (12 atoms): 10 s on 4 vCPUs (Intel Xeon).", "The learned potential PET-OMat, screening and relaxations of candidate slabs, 3 runs (at most 128 atoms): from 27 s (1 face) to 5.1 min (15 faces) on 16 vCPUs, summing to 6.5 min.", "r²SCAN relaxation in a fixed cell, 6 runs (cell with vacuum): from 29 s (36 atoms, 12 k-points, 4 steps) to 1.9 min (60 atoms, 12 k-points, 5 steps) on 16 vCPUs (AMD EPYC), summing to 5.3 min.", "r²SCAN single point, 6 runs (cell with vacuum): from 16 s (24 atoms, 28 k-points) to 68 s (60 atoms, 14 k-points) on 16 vCPUs (AMD EPYC), summing to 3.6 min.", "r²SCAN single point, 6 runs: from 39 s (24 atoms, 12 k-points, cell with vacuum) to 49 s (36 atoms, 4 k-points, cell with vacuum) on 4 vCPUs (AMD EPYC), summing to 4.3 min.", "r²SCAN single point with band energies, 3 runs (cell with vacuum): from 57 s (36 atoms, 28 k-points, bands at 26 k-points) to 2.9 min (60 atoms, 14 k-points, bands at 24 k-points) on 16 vCPUs (AMD EPYC), summing to 5.5 min.", "r²SCAN single point with band energies, 2 runs (12 atoms, bands at 1 k-point): 16 s (64 k-points) and 20 s (80 k-points) on 4 vCPUs (AMD EPYC).", "HSE06 single point with band energies, 3 runs (12 atoms, 64 k-points): from 43 s (bands at 11 k-points) to 57 s (bands at 3 k-points) on 16 vCPUs (AMD EPYC), summing to 2.5 min.", "HSE06 single point (12 atoms, 64 k-points): 5.5 min on 16 vCPUs (AMD EPYC).", "HSE06 single point, 3 runs (cell with vacuum): from 81 s (24 atoms, 12 k-points) to 2.5 min (36 atoms, 4 k-points) on 16 vCPUs, summing to 5.8 min.", "Together these used 9.6 vCPU-hours.", "These runs were for 3 cuts of its faces together."]}}